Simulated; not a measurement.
{"formula": "Bi2S6O21", "space_group": "P-1", "property": "infrared spectrum", "method": {"name": "r²SCAN, from the harmonic vibrations at Γ and the Born charges", "program": "dft", "known_error": "In our tests of r²SCAN on 200 measured infrared and Raman lines of 41 crystals, half of the frequencies were within 1.6% and nine in ten within 7%, soft ones worst, but no intensity was compared with a measurement."}, "notes": ["By symmetry, the optical modes are 87Ag, seen in Raman spectra alone; and 84Au, seen in infrared spectra alone.", "Only a few kinds of bond are examined in naming a mode's motion, so it may also stretch others.", "The lines are at their harmonic, transverse frequencies. Stability away from Γ wasn't calculated. Intensities are areas, averaged over directions and for a mole of the formula as it's written. A relative one has the largest as 100, and is null where symmetry forbids the line. Only the main shares of the kinetic energy are given.", "The values leave out spin–orbit coupling.", "The remaining notes are on the crystal's structure and ground state.", "With spin–orbit coupling a gap in r²SCAN is usually too narrow, so it needn't be nearer the real one than the gap without."], "caution": "Some of these results are doubtful; see the notes after them.", "values": {"infrared_active_lines": 84, "strongest_line_cm-1": 1260, "its_intensity_km_per_mol": 2431, "total_intensity_km_per_mol": 23704, "highest_polar_longitudinal_frequency_cm-1": 1406, "lines": [{"frequency_cm-1": 35, "symmetry": "Ag", "relative_intensity": null, "raman_active": true, "kinetic_energy": "Bi 57%, O 32%"}, {"frequency_cm-1": 39, "symmetry": "Ag", "relative_intensity": null, "raman_active": true, "kinetic_energy": "Bi 54%, O 36%"}, {"frequency_cm-1": 44, "symmetry": "Au", "relative_intensity": 0, "raman_active": false, "kinetic_energy": "Bi 65%, O 24%"}, {"frequency_cm-1": 49, "symmetry": "Ag", "relative_intensity": null, "raman_active": true, "kinetic_energy": "Bi 66%, O 23%"}, {"frequency_cm-1": 54, "symmetry": "Au", "relative_intensity": 1, "raman_active": false, "kinetic_energy": "Bi 77%, O 17%"}, {"frequency_cm-1": 55, "symmetry": "Ag", "relative_intensity": null, "raman_active": true, "kinetic_energy": "Bi 74%, O 19%"}, {"frequency_cm-1": 63, "symmetry": "Ag", "relative_intensity": null, "raman_active": true, "kinetic_energy": "O 55%, Bi 29%, S 17%"}, {"frequency_cm-1": 71, "symmetry": "Ag", "relative_intensity": null, "raman_active": true, "kinetic_energy": "O 61%, Bi 25%"}, {"frequency_cm-1": 74, "symmetry": "Ag", "relative_intensity": null, "raman_active": true, "kinetic_energy": "O 54%, S 25%, Bi 21%", "motion": "shifts S₂O₇ groups"}, {"frequency_cm-1": 75, "symmetry": "Au", "relative_intensity": 5, "raman_active": false, "kinetic_energy": "O 56%, S 23%, Bi 20%"}, {"frequency_cm-1": 82, "symmetry": "Ag", "relative_intensity": null, "raman_active": true, "kinetic_energy": "Bi 47%, O 37%, S 16%"}, {"frequency_cm-1": 84, "symmetry": "Au", "relative_intensity": 3, "raman_active": false, "kinetic_energy": "O 57%, Bi 23%, S 20%"}, {"frequency_cm-1": 90, "symmetry": "Au", "relative_intensity": 23, "raman_active": false, "kinetic_energy": "O 42%, Bi 41%, S 17%"}, {"frequency_cm-1": 90, "symmetry": "Ag", "relative_intensity": null, "raman_active": true, "kinetic_energy": "O 54%, Bi 28%, S 19%"}, {"frequency_cm-1": 91, "symmetry": "Ag", "relative_intensity": null, "raman_active": true, "kinetic_energy": "O 46%, Bi 37%, S 17%"}, {"frequency_cm-1": 92, "symmetry": "Au", "relative_intensity": 8, "raman_active": false, "kinetic_energy": "O 50%, Bi 30%, S 19%"}, {"frequency_cm-1": 93, "symmetry": "Au", "relative_intensity": 6, "raman_active": false, "kinetic_energy": "O 50%, Bi 30%, S 20%"}, {"frequency_cm-1": 97, "symmetry": "Ag", "relative_intensity": null, "raman_active": true, "kinetic_energy": "O 61%, Bi 21%, S 18%"}, {"frequency_cm-1": 97, "symmetry": "Au", "relative_intensity": 3, "raman_active": false, "kinetic_energy": "O 74%, S 17%"}, {"frequency_cm-1": 103, "symmetry": "Au", "relative_intensity": 6, "raman_active": false, "kinetic_energy": "O 60%, Bi 23%, S 17%"}, {"frequency_cm-1": 105, "symmetry": "Ag", "relative_intensity": null, "raman_active": true, "kinetic_energy": "O 77%"}, {"frequency_cm-1": 106, "symmetry": "Au", "relative_intensity": 2, "raman_active": false, "kinetic_energy": "O 54%, Bi 24%, S 22%", "motion": "shifts S₂O₇ groups"}, {"frequency_cm-1": 106, "symmetry": "Ag", "relative_intensity": null, "raman_active": true, "kinetic_energy": "O 65%, Bi 18%, S 18%"}, {"frequency_cm-1": 112, "symmetry": "Au", "relative_intensity": 0, "raman_active": false, "kinetic_energy": "O 64%, Bi 28%"}, {"frequency_cm-1": 115, "symmetry": "Ag", "relative_intensity": null, "raman_active": true, "kinetic_energy": "O 67%, S 21%"}, {"frequency_cm-1": 118, "symmetry": "Ag", "relative_intensity": null, "raman_active": true, "kinetic_energy": "O 76%, S 17%"}, {"frequency_cm-1": 119, "symmetry": "Au", "relative_intensity": 0, "raman_active": false, "kinetic_energy": "O 76%, S 19%"}, {"frequency_cm-1": 120, "symmetry": "Ag", "relative_intensity": null, "raman_active": true, "kinetic_energy": "O 75%"}, {"frequency_cm-1": 123, "symmetry": "Au", "relative_intensity": 1, "raman_active": false, "kinetic_energy": "O 77%"}, {"frequency_cm-1": 124, "symmetry": "Ag", "relative_intensity": null, "raman_active": true, "kinetic_energy": "O 73%, S 20%"}, {"frequency_cm-1": 129, "symmetry": "Au", "relative_intensity": 4, "raman_active": false, "kinetic_energy": "O 66%, Bi 21%"}, {"frequency_cm-1": 132, "symmetry": "Ag", "relative_intensity": null, "raman_active": true, "kinetic_energy": "O 66%, S 20%"}, {"frequency_cm-1": 136, "symmetry": "Au", "relative_intensity": 0, "raman_active": false, "kinetic_energy": "O 83%", "motion": "turns S₂O₇ groups"}, {"frequency_cm-1": 137, "symmetry": "Ag", "relative_intensity": null, "raman_active": true, "kinetic_energy": "O 72%, Bi 16%"}, {"frequency_cm-1": 139, "symmetry": "Au", "relative_intensity": 2, "raman_active": false, "kinetic_energy": "O 78%, S 17%"}, {"frequency_cm-1": 142, "symmetry": "Au", "relative_intensity": 0, "raman_active": false, "kinetic_energy": "O 73%, S 18%"}, {"frequency_cm-1": 143, "symmetry": "Ag", "relative_intensity": null, "raman_active": true, "kinetic_energy": "O 81%, S 17%", "motion": "turns S₂O₇ groups"}, {"frequency_cm-1": 145, "symmetry": "Ag", "relative_intensity": null, "raman_active": true, "kinetic_energy": "O 75%, S 20%"}, {"frequency_cm-1": 146, "symmetry": "Au", "relative_intensity": 2, "raman_active": false, "kinetic_energy": "O 78%, S 17%", "motion": "turns S₂O₇ groups"}, {"frequency_cm-1": 148, "symmetry": "Au", "relative_intensity": 2, "raman_active": false, "kinetic_energy": "O 77%"}, {"frequency_cm-1": 149, "symmetry": "Ag", "relative_intensity": null, "raman_active": true, "kinetic_energy": "O 76%, S 21%", "motion": "turns S₂O₇ groups"}, {"frequency_cm-1": 153, "symmetry": "Ag", "relative_intensity": null, "raman_active": true, "kinetic_energy": "O 71%, S 17%"}, {"frequency_cm-1": 154, "symmetry": "Au", "relative_intensity": 0, "raman_active": false, "kinetic_energy": "O 82%, S 17%"}, {"frequency_cm-1": 159, "symmetry": "Au", "relative_intensity": 2, "raman_active": false, "kinetic_energy": "O 82%, S 16%", "motion": "turns S₂O₇ groups"}, {"frequency_cm-1": 163, "symmetry": "Ag", "relative_intensity": null, "raman_active": true, "kinetic_energy": "O 76%, S 19%"}, {"frequency_cm-1": 164, "symmetry": "Au", "relative_intensity": 2, "raman_active": false, "kinetic_energy": "O 84%", "motion": "turns S₂O₇ groups"}, {"frequency_cm-1": 166, "symmetry": "Ag", "relative_intensity": null, "raman_active": true, "kinetic_energy": "O 80%, S 15%"}, {"frequency_cm-1": 169, "symmetry": "Au", "relative_intensity": 2, "raman_active": false, "kinetic_energy": "O 86%"}, {"frequency_cm-1": 175, "symmetry": "Ag", "relative_intensity": null, "raman_active": true, "kinetic_energy": "O 82%, S 15%"}, {"frequency_cm-1": 177, "symmetry": "Au", "relative_intensity": 0, "raman_active": false, "kinetic_energy": "O 76%, S 18%", "motion": "turns S₂O₇ groups"}, {"frequency_cm-1": 179, "symmetry": "Ag", "relative_intensity": null, "raman_active": true, "kinetic_energy": "O 85%"}, {"frequency_cm-1": 182, "symmetry": "Au", "relative_intensity": 2, "raman_active": false, "kinetic_energy": "O 84%, S 16%"}, {"frequency_cm-1": 187, "symmetry": "Ag", "relative_intensity": null, "raman_active": true, "kinetic_energy": "O 85%"}, {"frequency_cm-1": 198, "symmetry": "Ag", "relative_intensity": null, "raman_active": true, "kinetic_energy": "O 95%", "motion": "bends S₂O₇ groups"}, {"frequency_cm-1": 204, "symmetry": "Au", "relative_intensity": 1, "raman_active": false, "kinetic_energy": "O 94%", "motion": "bends S₂O₇ groups"}, {"frequency_cm-1": 206, "symmetry": "Au", "relative_intensity": 1, "raman_active": false, "kinetic_energy": "O 93%", "motion": "bends S₂O₇ groups"}, {"frequency_cm-1": 214, "symmetry": "Ag", "relative_intensity": null, "raman_active": true, "kinetic_energy": "O 91%", "motion": "bends S₂O₇ groups"}, {"frequency_cm-1": 217, "symmetry": "Au", "relative_intensity": 0, "raman_active": false, "kinetic_energy": "O 86%", "motion": "bends S₂O₇ groups"}, {"frequency_cm-1": 224, "symmetry": "Ag", "relative_intensity": null, "raman_active": true, "kinetic_energy": "O 88%", "motion": "bends S₂O₇ groups"}, {"frequency_cm-1": 241, "symmetry": "Au", "relative_intensity": 2, "raman_active": false, "kinetic_energy": "O 90%", "motion": "bends S₂O₇ groups"}, {"frequency_cm-1": 249, "symmetry": "Ag", "relative_intensity": null, "raman_active": true, "kinetic_energy": "O 90%", "motion": "bends S₂O₇ groups"}, {"frequency_cm-1": 251, "symmetry": "Au", "relative_intensity": 0, "raman_active": false, "kinetic_energy": "O 91%", "motion": "bends S₂O₇ groups"}, {"frequency_cm-1": 259, "symmetry": "Ag", "relative_intensity": null, "raman_active": true, "kinetic_energy": "O 89%", "motion": "bends S₂O₇ groups"}, {"frequency_cm-1": 313, "symmetry": "Ag", "relative_intensity": null, "raman_active": true, "kinetic_energy": "O 90%", "motion": "bends S₂O₇ groups"}, {"frequency_cm-1": 316, "symmetry": "Au", "relative_intensity": 0, "raman_active": false, "kinetic_energy": "O 91%", "motion": "bends S₂O₇ groups"}, {"frequency_cm-1": 318, "symmetry": "Ag", "relative_intensity": null, "raman_active": true, "kinetic_energy": "O 88%", "motion": "bends S₂O₇ groups"}, {"frequency_cm-1": 319, "symmetry": "Au", "relative_intensity": 0, "raman_active": false, "kinetic_energy": "O 90%", "motion": "bends S₂O₇ groups"}, {"frequency_cm-1": 320, "symmetry": "Au", "relative_intensity": 3, "raman_active": false, "kinetic_energy": "O 89%", "motion": "bends S₂O₇ groups"}, {"frequency_cm-1": 322, "symmetry": "Ag", "relative_intensity": null, "raman_active": true, "kinetic_energy": "O 90%", "motion": "bends S₂O₇ groups"}, {"frequency_cm-1": 327, "symmetry": "Au", "relative_intensity": 1, "raman_active": false, "kinetic_energy": "O 88%", "motion": "bends S₂O₇ groups"}, {"frequency_cm-1": 327, "symmetry": "Ag", "relative_intensity": null, "raman_active": true, "kinetic_energy": "O 88%", "motion": "bends S₂O₇ groups"}, {"frequency_cm-1": 329, "symmetry": "Ag", "relative_intensity": null, "raman_active": true, "kinetic_energy": "O 87%", "motion": "bends S₂O₇ groups"}, {"frequency_cm-1": 329, "symmetry": "Au", "relative_intensity": 1, "raman_active": false, "kinetic_energy": "O 88%", "motion": "bends S₂O₇ groups"}, {"frequency_cm-1": 332, "symmetry": "Au", "relative_intensity": 0, "raman_active": false, "kinetic_energy": "O 90%", "motion": "bends S₂O₇ groups"}, {"frequency_cm-1": 333, "symmetry": "Ag", "relative_intensity": null, "raman_active": true, "kinetic_energy": "O 90%", "motion": "bends S₂O₇ groups"}, {"frequency_cm-1": 334, "symmetry": "Au", "relative_intensity": 0, "raman_active": false, "kinetic_energy": "O 89%", "motion": "bends S₂O₇ groups"}, {"frequency_cm-1": 336, "symmetry": "Ag", "relative_intensity": null, "raman_active": true, "kinetic_energy": "O 89%", "motion": "bends S₂O₇ groups"}, {"frequency_cm-1": 338, "symmetry": "Au", "relative_intensity": 2, "raman_active": false, "kinetic_energy": "O 86%", "motion": "bends S₂O₇ groups"}, {"frequency_cm-1": 339, "symmetry": "Ag", "relative_intensity": null, "raman_active": true, "kinetic_energy": "O 89%", "motion": "bends S₂O₇ groups"}, {"frequency_cm-1": 343, "symmetry": "Au", "relative_intensity": 1, "raman_active": false, "kinetic_energy": "O 86%", "motion": "bends S₂O₇ groups"}, {"frequency_cm-1": 343, "symmetry": "Ag", "relative_intensity": null, "raman_active": true, "kinetic_energy": "O 85%", "motion": "bends S₂O₇ groups"}, {"frequency_cm-1": 424, "symmetry": "Au", "relative_intensity": 0, "raman_active": false, "kinetic_energy": "O 98%", "motion": "bends S₂O₇ groups"}, {"frequency_cm-1": 429, "symmetry": "Ag", "relative_intensity": null, "raman_active": true, "kinetic_energy": "O 99%", "motion": "bends S₂O₇ groups"}, {"frequency_cm-1": 456, "symmetry": "Ag", "relative_intensity": null, "raman_active": true, "kinetic_energy": "O 96%", "motion": "bends S₂O₇ groups"}, {"frequency_cm-1": 456, "symmetry": "Au", "relative_intensity": 1, "raman_active": false, "kinetic_energy": "O 95%", "motion": "bends S₂O₇ groups"}, {"frequency_cm-1": 462, "symmetry": "Au", "relative_intensity": 0, "raman_active": false, "kinetic_energy": "O 98%", "motion": "bends S₂O₇ groups"}, {"frequency_cm-1": 464, "symmetry": "Ag", "relative_intensity": null, "raman_active": true, "kinetic_energy": "O 97%", "motion": "bends S₂O₇ groups"}, {"frequency_cm-1": 489, "symmetry": "Au", "relative_intensity": 2, "raman_active": false, "kinetic_energy": "O 92%", "motion": "bends S₂O₇ groups"}, {"frequency_cm-1": 492, "symmetry": "Ag", "relative_intensity": null, "raman_active": true, "kinetic_energy": "O 91%", "motion": "bends S₂O₇ groups"}, {"frequency_cm-1": 493, "symmetry": "Au", "relative_intensity": 5, "raman_active": false, "kinetic_energy": "O 90%", "motion": "bends S₂O₇ groups"}, {"frequency_cm-1": 494, "symmetry": "Au", "relative_intensity": 2, "raman_active": false, "kinetic_energy": "O 89%", "motion": "bends S₂O₇ groups"}, {"frequency_cm-1": 495, "symmetry": "Ag", "relative_intensity": null, "raman_active": true, "kinetic_energy": "O 91%", "motion": "bends S₂O₇ groups"}, {"frequency_cm-1": 496, "symmetry": "Ag", "relative_intensity": null, "raman_active": true, "kinetic_energy": "O 91%", "motion": "bends S₂O₇ groups"}, {"frequency_cm-1": 517, "symmetry": "Ag", "relative_intensity": null, "raman_active": true, "kinetic_energy": "O 76%, S 24%", "motion": "bends S₂O₇ groups"}, {"frequency_cm-1": 518, "symmetry": "Au", "relative_intensity": 27, "raman_active": false, "kinetic_energy": "O 55%, S 45%", "motion": "bends S₂O₇ groups"}, {"frequency_cm-1": 519, "symmetry": "Au", "relative_intensity": 1, "raman_active": false, "kinetic_energy": "O 80%, S 19%", "motion": "bends S₂O₇ groups"}, {"frequency_cm-1": 524, "symmetry": "Ag", "relative_intensity": null, "raman_active": true, "kinetic_energy": "O 70%, S 30%", "motion": "bends S₂O₇ groups"}, {"frequency_cm-1": 533, "symmetry": "Au", "relative_intensity": 4, "raman_active": false, "kinetic_energy": "O 81%, S 19%", "motion": "bends S₂O₇ groups"}, {"frequency_cm-1": 533, "symmetry": "Ag", "relative_intensity": null, "raman_active": true, "kinetic_energy": "O 75%, S 25%", "motion": "bends S₂O₇ groups"}, {"frequency_cm-1": 538, "symmetry": "Au", "relative_intensity": 10, "raman_active": false, "kinetic_energy": "O 68%, S 32%", "motion": "bends S₂O₇ groups"}, {"frequency_cm-1": 544, "symmetry": "Ag", "relative_intensity": null, "raman_active": true, "kinetic_energy": "O 65%, S 35%", "motion": "bends S₂O₇ groups"}, {"frequency_cm-1": 550, "symmetry": "Au", "relative_intensity": 15, "raman_active": false, "kinetic_energy": "O 68%, S 32%", "motion": "bends S₂O₇ groups"}, {"frequency_cm-1": 552, "symmetry": "Ag", "relative_intensity": null, "raman_active": true, "kinetic_energy": "O 71%, S 29%", "motion": "bends S₂O₇ groups"}, {"frequency_cm-1": 553, "symmetry": "Au", "relative_intensity": 4, "raman_active": false, "kinetic_energy": "O 74%, S 26%", "motion": "bends S₂O₇ groups"}, {"frequency_cm-1": 554, "symmetry": "Ag", "relative_intensity": null, "raman_active": true, "kinetic_energy": "O 75%, S 25%", "motion": "bends S₂O₇ groups"}, {"frequency_cm-1": 555, "symmetry": "Ag", "relative_intensity": null, "raman_active": true, "kinetic_energy": "O 68%, S 32%", "motion": "bends S₂O₇ groups"}, {"frequency_cm-1": 555, "symmetry": "Au", "relative_intensity": 4, "raman_active": false, "kinetic_energy": "O 74%, S 26%", "motion": "bends S₂O₇ groups"}, {"frequency_cm-1": 559, "symmetry": "Au", "relative_intensity": 21, "raman_active": false, "kinetic_energy": "O 67%, S 33%", "motion": "bends S₂O₇ groups"}, {"frequency_cm-1": 559, "symmetry": "Ag", "relative_intensity": null, "raman_active": true, "kinetic_energy": "O 73%, S 26%", "motion": "bends S₂O₇ groups"}, {"frequency_cm-1": 561, "symmetry": "Au", "relative_intensity": 14, "raman_active": false, "kinetic_energy": "O 61%, S 39%", "motion": "bends S₂O₇ groups"}, {"frequency_cm-1": 567, "symmetry": "Ag", "relative_intensity": null, "raman_active": true, "kinetic_energy": "O 61%, S 38%", "motion": "bends S₂O₇ groups"}, {"frequency_cm-1": 578, "symmetry": "Au", "relative_intensity": 4, "raman_active": false, "kinetic_energy": "O 78%, S 22%", "motion": "bends S₂O₇ groups"}, {"frequency_cm-1": 585, "symmetry": "Au", "relative_intensity": 0, "raman_active": false, "kinetic_energy": "O 76%, S 23%", "motion": "bends S₂O₇ groups"}, {"frequency_cm-1": 585, "symmetry": "Ag", "relative_intensity": null, "raman_active": true, "kinetic_energy": "O 77%, S 22%", "motion": "bends S₂O₇ groups"}, {"frequency_cm-1": 587, "symmetry": "Ag", "relative_intensity": null, "raman_active": true, "kinetic_energy": "O 78%, S 22%", "motion": "bends S₂O₇ groups"}, {"frequency_cm-1": 589, "symmetry": "Ag", "relative_intensity": null, "raman_active": true, "kinetic_energy": "O 76%, S 24%", "motion": "bends S₂O₇ groups"}, {"frequency_cm-1": 589, "symmetry": "Au", "relative_intensity": 1, "raman_active": false, "kinetic_energy": "O 77%, S 23%", "motion": "bends S₂O₇ groups"}, {"frequency_cm-1": 642, "symmetry": "Au", "relative_intensity": 0, "raman_active": false, "kinetic_energy": "O 75%, S 25%", "motion": "bends S₂O₇ groups"}, {"frequency_cm-1": 643, "symmetry": "Ag", "relative_intensity": null, "raman_active": true, "kinetic_energy": "O 74%, S 26%", "motion": "bends S₂O₇ groups"}, {"frequency_cm-1": 644, "symmetry": "Au", "relative_intensity": 0, "raman_active": false, "kinetic_energy": "O 73%, S 27%", "motion": "bends S₂O₇ groups"}, {"frequency_cm-1": 645, "symmetry": "Ag", "relative_intensity": null, "raman_active": true, "kinetic_energy": "O 73%, S 27%", "motion": "bends S₂O₇ groups"}, {"frequency_cm-1": 647, "symmetry": "Au", "relative_intensity": 0, "raman_active": false, "kinetic_energy": "O 74%, S 26%", "motion": "bends S₂O₇ groups"}, {"frequency_cm-1": 648, "symmetry": "Ag", "relative_intensity": null, "raman_active": true, "kinetic_energy": "O 74%, S 26%", "motion": "bends S₂O₇ groups"}, {"frequency_cm-1": 676, "symmetry": "Ag", "relative_intensity": null, "raman_active": true, "kinetic_energy": "O 84%, S 16%", "motion": "stretches S–O antisymmetrically"}, {"frequency_cm-1": 681, "symmetry": "Au", "relative_intensity": 11, "raman_active": false, "kinetic_energy": "O 82%, S 18%", "motion": "stretches S–O"}, {"frequency_cm-1": 713, "symmetry": "Au", "relative_intensity": 12, "raman_active": false, "kinetic_energy": "O 73%, S 27%", "motion": "stretches S–O"}, {"frequency_cm-1": 714, "symmetry": "Ag", "relative_intensity": null, "raman_active": true, "kinetic_energy": "O 66%, S 34%", "motion": "stretches S–O"}, {"frequency_cm-1": 717, "symmetry": "Ag", "relative_intensity": null, "raman_active": true, "kinetic_energy": "O 90%", "motion": "stretches S–O antisymmetrically"}, {"frequency_cm-1": 722, "symmetry": "Au", "relative_intensity": 27, "raman_active": false, "kinetic_energy": "O 80%, S 20%", "motion": "stretches S–O antisymmetrically"}, {"frequency_cm-1": 742, "symmetry": "Au", "relative_intensity": 4, "raman_active": false, "kinetic_energy": "O 60%, S 40%", "motion": "stretches S–O"}, {"frequency_cm-1": 751, "symmetry": "Ag", "relative_intensity": null, "raman_active": true, "kinetic_energy": "O 58%, S 42%", "motion": "stretches S–O symmetrically"}, {"frequency_cm-1": 772, "symmetry": "Au", "relative_intensity": 36, "raman_active": false, "kinetic_energy": "O 79%, S 20%", "motion": "stretches S–O antisymmetrically"}, {"frequency_cm-1": 782, "symmetry": "Ag", "relative_intensity": null, "raman_active": true, "kinetic_energy": "O 78%, S 22%", "motion": "stretches S–O antisymmetrically"}, {"frequency_cm-1": 791, "symmetry": "Au", "relative_intensity": 11, "raman_active": false, "kinetic_energy": "O 68%, S 32%", "motion": "stretches S–O"}, {"frequency_cm-1": 803, "symmetry": "Ag", "relative_intensity": null, "raman_active": true, "kinetic_energy": "O 69%, S 31%", "motion": "stretches S–O"}, {"frequency_cm-1": 1032, "symmetry": "Ag", "relative_intensity": null, "raman_active": true, "kinetic_energy": "O 96%", "motion": "stretches S–O symmetrically"}, {"frequency_cm-1": 1033, "symmetry": "Au", "relative_intensity": 4, "raman_active": false, "kinetic_energy": "O 95%", "motion": "stretches S–O symmetrically"}, {"frequency_cm-1": 1040, "symmetry": "Ag", "relative_intensity": null, "raman_active": true, "kinetic_energy": "O 96%", "motion": "stretches S–O symmetrically"}, {"frequency_cm-1": 1041, "symmetry": "Au", "relative_intensity": 0, "raman_active": false, "kinetic_energy": "O 96%", "motion": "stretches S–O symmetrically"}, {"frequency_cm-1": 1047, "symmetry": "Au", "relative_intensity": 19, "raman_active": false, "kinetic_energy": "O 97%", "motion": "stretches S–O symmetrically"}, {"frequency_cm-1": 1048, "symmetry": "Ag", "relative_intensity": null, "raman_active": true, "kinetic_energy": "O 96%", "motion": "stretches S–O symmetrically"}, {"frequency_cm-1": 1093, "symmetry": "Au", "relative_intensity": 11, "raman_active": false, "kinetic_energy": "O 84%, S 16%", "motion": "stretches S–O symmetrically"}, {"frequency_cm-1": 1100, "symmetry": "Au", "relative_intensity": 31, "raman_active": false, "kinetic_energy": "O 83%, S 17%", "motion": "stretches S–O symmetrically"}, {"frequency_cm-1": 1101, "symmetry": "Ag", "relative_intensity": null, "raman_active": true, "kinetic_energy": "O 82%, S 18%", "motion": "stretches S–O symmetrically"}, {"frequency_cm-1": 1107, "symmetry": "Au", "relative_intensity": 0, "raman_active": false, "kinetic_energy": "O 83%, S 17%", "motion": "stretches S–O symmetrically"}, {"frequency_cm-1": 1108, "symmetry": "Ag", "relative_intensity": null, "raman_active": true, "kinetic_energy": "O 83%, S 17%", "motion": "stretches S–O symmetrically"}, {"frequency_cm-1": 1117, "symmetry": "Ag", "relative_intensity": null, "raman_active": true, "kinetic_energy": "O 83%, S 17%", "motion": "stretches S–O symmetrically"}, {"frequency_cm-1": 1162, "symmetry": "Au", "relative_intensity": 71, "raman_active": false, "kinetic_energy": "O 55%, S 45%", "motion": "stretches S–O antisymmetrically"}, {"frequency_cm-1": 1164, "symmetry": "Ag", "relative_intensity": null, "raman_active": true, "kinetic_energy": "O 55%, S 45%", "motion": "stretches S–O antisymmetrically"}, {"frequency_cm-1": 1179, "symmetry": "Au", "relative_intensity": 40, "raman_active": false, "kinetic_energy": "O 55%, S 45%", "motion": "stretches S–O antisymmetrically"}, {"frequency_cm-1": 1187, "symmetry": "Ag", "relative_intensity": null, "raman_active": true, "kinetic_energy": "O 56%, S 44%", "motion": "stretches S–O antisymmetrically"}, {"frequency_cm-1": 1193, "symmetry": "Ag", "relative_intensity": null, "raman_active": true, "kinetic_energy": "O 56%, S 44%", "motion": "stretches S–O antisymmetrically"}, {"frequency_cm-1": 1193, "symmetry": "Au", "relative_intensity": 91, "raman_active": false, "kinetic_energy": "O 56%, S 44%", "motion": "stretches S–O antisymmetrically"}, {"frequency_cm-1": 1197, "symmetry": "Ag", "relative_intensity": null, "raman_active": true, "kinetic_energy": "O 55%, S 45%", "motion": "stretches S–O antisymmetrically"}, {"frequency_cm-1": 1200, "symmetry": "Au", "relative_intensity": 37, "raman_active": false, "kinetic_energy": "O 55%, S 45%", "motion": "stretches S–O antisymmetrically"}, {"frequency_cm-1": 1204, "symmetry": "Ag", "relative_intensity": null, "raman_active": true, "kinetic_energy": "O 56%, S 44%", "motion": "stretches S–O antisymmetrically"}, {"frequency_cm-1": 1212, "symmetry": "Au", "relative_intensity": 94, "raman_active": false, "kinetic_energy": "O 54%, S 46%", "motion": "stretches S–O antisymmetrically"}, {"frequency_cm-1": 1214, "symmetry": "Ag", "relative_intensity": null, "raman_active": true, "kinetic_energy": "O 54%, S 46%", "motion": "stretches S–O antisymmetrically"}, {"frequency_cm-1": 1217, "symmetry": "Au", "relative_intensity": 22, "raman_active": false, "kinetic_energy": "O 57%, S 43%", "motion": "stretches S–O antisymmetrically"}, {"frequency_cm-1": 1226, "symmetry": "Ag", "relative_intensity": null, "raman_active": true, "kinetic_energy": "O 55%, S 45%", "motion": "stretches S–O antisymmetrically"}, {"frequency_cm-1": 1255, "symmetry": "Au", "relative_intensity": 47, "raman_active": false, "kinetic_energy": "O 55%, S 44%", "motion": "stretches S–O antisymmetrically"}, {"frequency_cm-1": 1260, "symmetry": "Au", "relative_intensity": 100, "raman_active": false, "kinetic_energy": "O 56%, S 44%", "motion": "stretches S–O antisymmetrically"}, {"frequency_cm-1": 1262, "symmetry": "Ag", "relative_intensity": null, "raman_active": true, "kinetic_energy": "O 56%, S 44%", "motion": "stretches S–O antisymmetrically"}, {"frequency_cm-1": 1274, "symmetry": "Ag", "relative_intensity": null, "raman_active": true, "kinetic_energy": "O 56%, S 44%", "motion": "stretches S–O antisymmetrically"}, {"frequency_cm-1": 1296, "symmetry": "Au", "relative_intensity": 69, "raman_active": false, "kinetic_energy": "O 55%, S 44%", "motion": "stretches S–O antisymmetrically"}, {"frequency_cm-1": 1305, "symmetry": "Ag", "relative_intensity": null, "raman_active": true, "kinetic_energy": "O 54%, S 46%", "motion": "stretches S–O antisymmetrically"}, {"frequency_cm-1": 1315, "symmetry": "Au", "relative_intensity": 4, "raman_active": false, "kinetic_energy": "O 55%, S 45%", "motion": "stretches S–O antisymmetrically"}, {"frequency_cm-1": 1341, "symmetry": "Au", "relative_intensity": 2, "raman_active": false, "kinetic_energy": "O 56%, S 44%", "motion": "stretches S–O antisymmetrically"}, {"frequency_cm-1": 1355, "symmetry": "Ag", "relative_intensity": null, "raman_active": true, "kinetic_energy": "O 55%, S 45%", "motion": "stretches S–O antisymmetrically"}, {"frequency_cm-1": 1376, "symmetry": "Ag", "relative_intensity": null, "raman_active": true, "kinetic_energy": "O 56%, S 44%", "motion": "stretches S–O antisymmetrically"}, {"frequency_cm-1": 1392, "symmetry": "Au", "relative_intensity": 17, "raman_active": false, "kinetic_energy": "O 56%, S 44%", "motion": "stretches S–O antisymmetrically"}]}, "structure": {"cell": {"a": 6.623, "b": 10.239, "c": 11.66, "alpha": 90.78, "beta": 96.42, "gamma": 94.46}, "sites": [["Bi", "2i", 0.0821, 0.0927, 0.2639], ["Bi", "2i", 0.3326, 0.4138, 0.7196], ["S", "2i", 0.0812, 0.8112, 0.4512], ["S", "2i", 0.1413, 0.445, 0.2375], ["S", "2i", 0.172, 0.1672, 0.9297], ["S", "2i", 0.2023, 0.6686, 0.9063], ["S", "2i", 0.4268, 0.0694, 0.7733], ["S", "2i", 0.4586, 0.7022, 0.5398], ["O", "2i", 0.0028, 0.9106, 0.1304], ["O", "2i", 0.0054, 0.5087, 0.6904], ["O", "2i", 0.0236, 0.422, 0.1108], ["O", "2i", 0.0314, 0.8035, 0.569], ["O", "2i", 0.0747, 0.2476, 0.6344], ["O", "2i", 0.16, 0.9409, 0.42], ["O", "2i", 0.1761, 0.7761, 0.8259], ["O", "2i", 0.1834, 0.1666, 0.0529], ["O", "2i", 0.206, 0.2969, 0.8826], ["O", "2i", 0.2148, 0.3203, 0.2734], ["O", "2i", 0.2256, 0.703, 0.0254], ["O", "2i", 0.2433, 0.0081, 0.707], ["O", "2i", 0.2609, 0.7162, 0.442], ["O", "2i", 0.306, 0.5423, 0.2217], ["O", "2i", 0.3455, 0.5789, 0.8708], ["O", "2i", 0.3702, 0.0881, 0.9049], ["O", "2i", 0.3736, 0.6258, 0.6294], ["O", "2i", 0.4087, 0.0141, 0.2096], ["O", "2i", 0.4178, 0.3733, 0.5282], ["O", "2i", 0.4577, 0.1683, 0.426], ["O", "2i", 0.4846, 0.1992, 0.7338]], "relaxed_in": "r²SCAN", "starting_structure": "a calculated one from the Materials Project"}, "ground_state": {"method": "r²SCAN", "program": "dft", "energy_above_hull_meV_per_atom": 0, "magnetic_order": "none"}, "notes_on_the_results": {"notes": ["The second strongest line, at 1212 cm⁻¹, is 94% as strong as the strongest, so a small error could make them change places.", "The Born charges, as means over directions and each element's atoms, are 5.23 for Bi, 3.90 for S and −1.61 for O. A line's dipole needn't follow from the mean Born charges, since their principal values run from 4.19 to 6.02 for Bi, from 3.07 to 4.47 for S and from −3.65 to −0.73 for O.", "The remaining notes are on the crystal's structure and ground state.", "The ground state's band edges weren't searched for again with spin–orbit coupling, so its gap with that may be too wide.", "Without spin–orbit coupling, a wide gap in r²SCAN of an oxide of Bi is typically within about 10% of the measured edge of absorption."]}, "run_times": {"this_property": ["r²SCAN DFPT Γ-point phonons, permittivity and Born charges with their ground state (58 atoms, 16 k-points, further k-points of its own for the field's response): 5.3 min on 16 vCPUs (AMD EPYC)."]}}